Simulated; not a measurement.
{"formula": "CaCr2O7", "space_group": "P2_1", "property": "orbital make-up of the electronic states", "method": {"name": "r²SCAN, with Löwdin's projections of the states", "program": "our DFT code", "known_error": "In our tests on 61 crystals, our DFT code and VASP agreed within 0.05 eV on a centre and 1 point on a share nine times in ten, but another choice of orbitals often changes a share by 10 to 60% of itself, and typically moves a centre by 0.1 eV, or by 0.3 for an early metal's d and 0.7 for a metal's p."}, "notes": ["Our DFT code projects the states on free atoms' orbitals, made orthogonal by Löwdin's method, and our own script averages over energy, so counts and shares are approximate.", "A shell's centre is the mean energy of the middle 80% of its filled states, over all its element's atoms, and its marks are the means around their 10% and 90% points. Its count includes its share of the bonds, so a formally empty shell has one too.", "What a shell has below the lowest energy that is counted, as in the 2s bands of N, O and F, is left out, so its count can be short.", "Energies are from the valence-band top, and states are counted down to −12 eV. A shell may have gaps between its marks, so its centre is a mean and needn't be a level. Weight in a distant band can pull a mark far out, and the centre too.", "The shares of the highest filled and the lowest empty state are means over any states that are degenerate with them. Those within 0.3 eV can differ, since a flatter band nearby can outweigh that state.", "The rest of the states lies in shells that aren't named, such as most elements' outer s, or in no orbital, as between the atoms. Most metals' empty p shells aren't projected on, so their neighbours' counts and shares take in part of that weight.", "The empty d shell of Ca is projected on for the shares, and not for the counts.", "The d shell of Ca is wide enough to take in part of the neighbours' states, so its weight in the filled states can be too high.", "The remaining notes are on the crystal's structure and ground state.", "In a chromate or an alkali metal's vanadate, the gap in r²SCAN can be too wide, as four were by 15 to 23% in our tests."], "values": {"filled_shells": {"Cr 3d": {"electrons_per_atom": 3.9, "centre_eV": -3.71, "lower_mark_eV": -4.7, "upper_mark_eV": -2.7}, "O 2p": {"electrons_per_atom": 4.7, "centre_eV": -2.19, "lower_mark_eV": -4.2, "upper_mark_eV": -0.5}}, "shares_within_0.3_eV_of_the_valence_band_top_percent": {"O 2p": 98, "Ca 3d": 1, "the rest": 1}, "shares_within_0.3_eV_of_the_conduction_band_bottom_percent": {"Cr 3d": 55, "O 2p": 39, "Ca 3d": 2, "the rest": 5}, "shares_of_the_highest_filled_state_percent": {"O 2p": 98, "Ca 3d": 1, "Cr 3d": 1, "the rest": 1}, "shares_of_the_lowest_empty_state_percent": {"Cr 3d": 54, "O 2p": 36, "Ca 3d": 5, "the rest": 4}}, "structure": {"cell": {"a": 6.745, "b": 7.249, "c": 7.215, "beta": 104.95}, "sites": [["Ca", "2a", 0.1295, 0, 0.0324], ["Cr", "2a", 0.2485, 0.9132, 0.571], ["Cr", "2a", 0.3527, 0.4981, 0.0871], ["O", "2a", 0.1093, 0.9855, 0.7079], ["O", "2a", 0.1745, -0.0011, 0.357], ["O", "2a", 0.198, 0.3215, 0.0368], ["O", "2a", 0.2018, 0.6773, 0.0515], ["O", "2a", 0.2496, 0.6967, 0.5658], ["O", "2a", 0.494, 0.4908, 0.32], ["O", "2a", 0.4921, 0.0022, 0.0467]], "relaxed_in": "r²SCAN", "starting_structure": "a calculated one from the Alexandria database"}, "ground_state": {"method": "r²SCAN", "program": "our DFT code", "energy_above_hull_meV_per_atom": 41, "magnetic_order": "none"}, "run_times": {"this_property": ["Our DFT code, r²SCAN single point with density of states, 2 runs (20 atoms, 4×4×4 k-mesh, 576-point k-mesh for the density of states): 86 s to 2.1 min each on 16 vCPUs (AMD EPYC).", "Of these, the runs added for the analysis of the shells (methods run: r²SCAN) used 34 vCPU-minutes.", "Of these, the runs added for the analysis of the band edges (methods run: r²SCAN) used 23 vCPU-minutes.", "A calculation may also rest on runs that weren't added for it."]}}